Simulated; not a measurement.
{"formula": "KLiHgS2", "space_group": "I-4m2", "property": "orbital make-up of the electronic states", "method": {"name": "r²SCAN, with Löwdin's projections of the states", "program": "our DFT code", "known_error": "In our tests on 61 crystals, our DFT code and VASP agreed within 0.05 eV on a centre and 1 point on a share nine times in ten, but another choice of orbitals often changes a share by 10 to 60% of itself, and typically moves a centre by 0.1 eV, or by 0.3 for an early metal's d and 0.7 for a metal's p."}, "notes": ["Our DFT code projects the states on free atoms' orbitals, made orthogonal by Löwdin's method, and our own script averages over energy, so counts and shares are approximate.", "A shell's centre is the mean energy of the middle 80% of its filled states, over all its element's atoms, and its marks are the means around their 10% and 90% points. Its count includes its share of the bonds, so a formally empty shell has one too.", "Energies are from the valence-band top, and states are counted down to −17 eV. A shell may have gaps between its marks, so its centre is a mean and needn't be a level. Weight in a distant band can pull a mark far out, and the centre too.", "The shares of the highest filled and the lowest empty state are means over any states that are degenerate with them. Those within 0.3 eV can differ, since a flatter band nearby can outweigh that state.", "These states are calculated without spin–orbit coupling, which would split Hg 5d.", "The remaining notes are on the crystal's structure and ground state.", "The gap in r²SCAN is typically 20 to 30% too narrow, by our tests."], "caution": "Some of these results are doubtful; see the notes after them.", "values": {"filled_shells": {"K 3p": {"electrons_per_atom": 6.0, "centre_eV": -13.58, "lower_mark_eV": -13.7, "upper_mark_eV": -13.5}, "Hg 5d": {"electrons_per_atom": 9.9, "centre_eV": -6.49, "lower_mark_eV": -6.8, "upper_mark_eV": -5.1}, "S 3p": {"electrons_per_atom": 5.2, "centre_eV": -1.78, "lower_mark_eV": -4.8, "upper_mark_eV": -0.5}}, "shares_within_0.3_eV_of_the_valence_band_top_percent": {"S 3p": 90, "Hg 5d": 8, "the rest": 2}, "shares_within_0.3_eV_of_the_conduction_band_bottom_percent": {"S 3p": 28, "Hg 5d": 1, "the rest": 72}, "shares_of_the_highest_filled_state_percent": {"S 3p": 91, "Hg 5d": 8, "the rest": 1}, "shares_of_the_lowest_empty_state_percent": {"S 3p": 21, "the rest": 78}}, "structure": {"cell": {"a": 4.151, "c": 13.565}, "sites": [["K", "2a", 0, 0, 0], ["Li", "2c", 0, 0.5, 0.25], ["Hg", "2d", 0, 0.5, 0.75], ["S", "4e", 0, 0, 0.3615]], "relaxed_in": "r²SCAN", "starting_structure": "a calculated one, made by putting other elements into a structure from the Materials Project or the Crystallography Open Database and relaxing it with the learned potential PET-OMat"}, "ground_state": {"method": "r²SCAN", "program": "our DFT code", "energy_above_hull_meV_per_atom": 23, "magnetic_order": "none"}, "notes_on_the_results": {"notes": ["The highest energy at which K 3p holds most of the states is −13.46 eV, and the next band begins 0.85 eV above that.", "The rest of the states lies in shells that aren't named, such as most elements' outer s, or in no orbital, as between the atoms. At the conduction-band bottom it is so large that the named shells are a poor description. Most metals' empty p shells aren't projected on, so their neighbours' counts and shares take in part of that weight."]}, "run_times": {"this_property": ["Our DFT code, r²SCAN single point with density of states (5 atoms, 7×7×7 k-mesh, 14×14×14 k-mesh for the density of states): 40 s on 4 vCPUs (Intel Xeon)."]}}